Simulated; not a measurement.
{"formula": "La3Pd4Zn4", "space_group": "Immm", "property": "surface energy and work function", "of": {"face": "(0 1 1)", "termination": "LaZn, with Pd at 0.42 Å beneath it as cut"}, "method": {"name": "r²SCAN on a slab", "program": "dft", "known_error": "In our r²SCAN tests, work functions were 0.2 eV too low on average and up to 0.7 (37 faces of 16 crystals), and five elements' mean surface energies within 21% of measurement; compounds' are untested."}, "notes": ["The surface stress is rough: in our test on one face of a metal, it went from 0.8 to 1.9 N/m with the mesh and the thickness.", "The cut breaks 11.7 La–Pd (3.18 Å), 11.7 La–Zn (3.18 Å), 5.9 Pd–Zn (2.81 Å), 5.9 Zn–Zn (3.19 Å), 2.9 La–La (3.76 Å) and 2.9 Pd–Pd (2.94 Å) bonds per nm², for the two new faces together.", "The slab is bare and stoichiometric. A learned potential (PET-OMat) chose its cut and starting positions, from which r²SCAN relaxed it. A reconstruction may have been missed, and no other thickness was tried."], "values": {"surface_energy_J_per_m2": 1.0, "work_function_eV": 2.98, "tensile_surface_stress_averaged_over_directions_N_per_m": 1.6, "outer_atoms_move_out_from_slab_middle_A": {"Zn": -0.17, "La": -0.07}}, "structure": {"cell": {"a": 4.198, "b": 7.426, "c": 14.443}, "sites": [["La", "2a", 0, 0, 0], ["La", "4j", 0.5, 0, 0.3697], ["Pd", "4h", 0, 0.1981, 0.5], ["Pd", "4i", 0, 0, 0.2162], ["Zn", "8l", 0, 0.3103, 0.3272]], "relaxed_in": "r²SCAN", "starting_structure": "a calculated one from the Materials Project", "slab": {"atoms": 22, "thickness_A": 13.2, "surface_cell": {"a": 4.2, "b": 8.39, "gamma": 75.5}}}, "ground_state": {"method": "r²SCAN", "program": "dft", "energy_above_hull_meV_per_atom": 0, "magnetic_order": "none"}, "run_times": {"this_property": ["The learned potential PET-OMat, first guess at the structure, which DFT may not use (11 atoms): 7 s on 4 vCPUs (AMD EPYC).", "The learned potential PET-OMat, screening and relaxations of candidate slabs, 4 runs (at most 112 atoms): from 29 s (1 face) to 5.0 min (13 faces) on 16 vCPUs, summing to 7.2 min.", "r²SCAN relaxation in a fixed cell, 4 runs (cell with vacuum): from 17 s (22 atoms, 45 k-points, 5 steps) to 70 s (55 atoms, 15 k-points, 6 steps) on 16 vCPUs (AMD EPYC), summing to 2.8 min.", "r²SCAN single point, 7 runs: from 31 s (22 atoms, 104 k-points, cell with vacuum) to 81 s (11 atoms, 992 k-points) on 16 vCPUs (AMD EPYC), summing to 6.4 min.", "Together these used 4.4 vCPU-hours.", "These runs were for 4 cuts of its faces together."]}}